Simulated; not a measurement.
{"material": "amorphous SiO₂/largely crystalline HfO₂ with an oxide layer of 75% Al and 25% Po", "family": "dipole layers between amorphous silica and largely crystalline hafnia", "design": {"dopant": "Po", "codopant": "Al", "share": 75}, "added_cations_1e14_per_cm2": {"Al": 5.44, "Po": 1.81}, "method": "Learned potentials made this structure. NEP89 quenched the two films, and PET-MAD relaxed them, and then, with every mass set to 25 u, melted the middle of the stack at 5000 K, held it at 3200 K for 4.5 ps, cooled it to 1400 K in 9 ps and then to 100 K, and relaxed it. r²SCAN at 500 eV (PAW, Γ point, dipole correction) then relaxed it for up to 12 steps, towards 0.12 eV/Å. Atoms tagged 0 stayed where the potentials put them, and those tagged 2 moved as one body. The undoped stacks' and crystalline oxides' values were calculated beforehand in the DFT code, with the same PAW files. A threshold shift is the vacuum step of a blank, which is the same stack with a layer of HfO₂, less this stack's.", "check_against_measurements": "This method missed its check: for six elements, differences between mean shifts were 0.32 V off, where 0.25 was allowed and predicting no change gives 0.44. That supports a large change's direction, and not its size. The other quantities are unchecked. Measured with Al alone, in other stacks: +40 mV for each 10¹⁴/cm² (Suarez-Segovia et al., IEEE Electron Device Letters), and +0.12 V for 0.56 nm of its oxide (Zheng et al., IEEE Transactions on Electron Devices, 2022). No measured shift was compared for Po.", "limits": "There is no silicon channel, gate metal or fixed charge, and the layer was put at the interface by hand. The potentials have no explicit long-range electrostatics. PET-MAD's energies favour large dipoles more than r²SCAN's do, so it probably exaggerates differences between layers. The slab's free faces can set its gap. The melt's height is fixed by an assumed volume for each oxide, which the added thickness mostly repeats.", "note": "This is one small glass. Its step scatters from glass to glass by 0.6 to 1.2 V, depending on the layer, so only the mean of many is a prediction. A state's shares are as the DFT code divides it among the atoms, and another division would give other shares.", "zero_of_the_shifts": "The blank only adds HfO₂ to HfO₂, which should shift nothing, yet its vacuum step lies 0.26 ± 0.05 V from that of the stack with no layer, for an unknown cause. So the zero of these shifts is unsure by about that much, and those from the blank were mostly more negative than the measured ones.", "threshold_shift_of_all_cells_V": {"mean": -0.368, "standard_error": 0.079, "cells": 126, "mean_from_the_stack_with_no_layer": -0.106}, "r2SCAN": {"vacuum_step_hafnia_less_silica_eV": -0.813, "slab_gap_eV": 2.639, "highest_filled_state_shares": {"O": 0.95, "Si": 0.0, "Hf": 0.03, "Al": 0.02, "Po": 0.0}, "lowest_empty_state_shares": {"O": 0.46, "Si": 0.02, "Hf": 0.0, "Al": 0.01, "Po": 0.51}, "threshold_shift_V": 0.017, "largest_force_left_eV_per_angstrom": 0.115, "dopants": {"Al": {"effective_coordination_number": 4.45, "oxygen_bond_angstrom": 1.83, "share_of_its_oxygens_on_Si": 0.48, "share_of_its_oxygens_on_Hf": 0.48}, "Po": {"effective_coordination_number": 3.81, "oxygen_bond_angstrom": 2.067, "share_of_its_oxygens_on_Si": 0.5, "share_of_its_oxygens_on_Hf": 0.25}}, "Si_O_Si_bridges": 41, "oxygens_on_one_Si": 15, "O_O_bonds": 0}, "structure_from_the_learned_potentials": {"cell_angstrom": [10.5, 10.5, 29.0], "elements": "O Si O O Si O O O Si O O O Si Si O O Si O O Si Si Si O O O O O O O Si Si O O Si O Si Si O Si O O O O O O O Si O O Si O Si O Si O Si O O O Si O O O Si O O Si Si O O O O O O Hf O O Hf O Hf O Hf O O Hf O O O O O O Hf O O Hf Hf O O Hf O Hf O O O O O O Hf Hf Hf O Hf O Hf Hf O Hf O O O O Hf O O O Hf Hf O O Hf O O O Hf O O Hf O O O Hf O O O O O O O Al O Al Al O O Al Al O O O O Al Po Po O O", "tags": "111010011110011110000000011011011100110100001000111110100110100100001011222122221211212122112121111122112111112221121122112212211222121112221221111111111111111111111", "positions_angstrom": [[9.292, 8.181, 10.935], [1.839, 8.388, 13.689], [5.992, 6.18, 9.345], [5.727, 4.44, 7.496], [4.178, 7.801, 11.903], [9.86, 3.636, 6.096], [4.069, 10.345, 7.835], [7.576, 9.763, 10.761], [1.018, 3.359, 16.174], [6.86, 3.88, 9.899], [5.462, 8.295, 12.756], [3.89, 1.062, 5.492], [5.192, 7.603, 6.28], [6.513, 0.517, 10.739], [0.843, 4.736, 10.079], [3.204, 5.781, 9.326], [1.588, 6.038, 9.446], [2.062, 2.992, 5.845], [9.553, 6.292, 6.254], [6.739, 4.906, 8.654], [4.602, 10.347, 6.29], [10.162, 10.208, 6.722], [0.714, 2.523, 8.033], [4.682, 3.587, 5.408], [3.867, 2.398, 7.751], [6.437, 9.188, 15.942], [2.072, 6.964, 14.34], [0.279, 1.008, 5.925], [8.845, 2.228, 9.183], [8.495, 8.803, 9.677], [3.622, 2.554, 6.131], [1.271, 7.278, 10.47], [4.045, 2.27, 18.761], [5.67, 9.87, 13.178], [6.201, 0.14, 6.457], [4.479, 6.776, 9.124], [0.074, 7.458, 11.582], [0.583, 1.583, 10.487], [4.22, 1.172, 8.777], [3.188, 1.189, 9.992], [7.399, 4.626, 5.52], [4.439, 8.884, 5.582], [8.222, 4.952, 7.967], [5.248, 6.187, 5.486], [5.758, 1.071, 9.395], [1.017, 6.368, 7.962], [5.783, 4.693, 5.904], [9.318, 7.638, 8.59], [10.224, 5.966, 12.113], [0.041, 4.5, 11.491], [2.97, 8.669, 12.537], [3.063, 1.551, 17.676], [1.779, 9.627, 14.804], [8.778, 4.847, 6.421], [7.165, 10.17, 13.597], [7.301, 9.563, 6.96], [8.658, 9.953, 6.181], [0.929, 3.534, 12.425], [3.873, 6.203, 12.16], [10.303, 7.266, 7.346], [2.114, 1.221, 12.991], [10.142, 0.188, 8.276], [4.367, 7.405, 7.651], [8.078, 2.92, 10.418], [7.586, 9.566, 8.563], [0.325, 8.695, 6.692], [10.347, 1.604, 9.044], [0.586, 2.57, 6.417], [9.075, 3.811, 11.309], [6.732, 8.081, 6.558], [7.366, 1.804, 11.329], [4.372, 7.922, 10.291], [8.814, 9.281, 21.577], [5.314, 6.559, 21.776], [1.815, 8.033, 23.162], [6.934, 1.073, 16.062], [3.556, 1.637, 23.586], [0.061, 0.196, 22.056], [5.308, 4.029, 21.58], [0.061, 5.445, 22.063], [5.455, 0.113, 17.915], [5.317, 8.032, 23.167], [3.666, 4.974, 19.842], [10.491, 2.807, 19.688], [7.062, 0.195, 22.063], [8.816, 5.887, 16.911], [7.06, 1.634, 23.591], [2.018, 0.28, 17.855], [0.064, 9.328, 23.529], [1.812, 6.558, 21.774], [7.066, 4.981, 19.968], [8.732, 3.757, 19.508], [1.811, 1.309, 21.77], [8.571, 7.742, 18.497], [8.808, 2.781, 23.167], [1.796, 9.328, 19.394], [3.417, 8.056, 19.125], [5.739, 7.631, 18.223], [9.126, 9.297, 19.551], [0.143, 4.237, 17.315], [1.809, 2.78, 23.163], [7.068, 9.328, 23.539], [10.285, 5.305, 19.77], [9.146, 0.12, 17.868], [3.564, 6.888, 23.586], [5.34, 0.213, 11.821], [3.465, 3.272, 11.553], [5.18, 9.274, 19.373], [0.099, 10.008, 16.401], [5.729, 4.856, 15.789], [0.061, 1.634, 23.587], [3.562, 5.445, 22.061], [8.813, 6.559, 21.775], [3.915, 6.315, 18.233], [5.4, 3.68, 19.523], [8.811, 1.312, 21.774], [1.424, 4.052, 19.235], [1.974, 4.22, 15.256], [3.566, 9.331, 23.538], [0.066, 6.886, 23.59], [3.77, 1.191, 16.191], [10.404, 6.67, 18.141], [5.32, 9.279, 21.581], [5.312, 1.308, 21.777], [7.348, 3.939, 15.388], [8.815, 8.032, 23.164], [7.062, 5.444, 22.064], [6.996, 2.388, 19.626], [4.364, 4.606, 14.198], [3.562, 0.195, 22.06], [7.052, 4.077, 23.541], [1.818, 9.28, 21.577], [9.477, 0.494, 14.954], [5.308, 2.783, 23.166], [7.17, 10.151, 19.782], [0.187, 10.499, 20.004], [7.381, 7.616, 16.805], [8.803, 4.031, 21.583], [7.066, 6.885, 23.592], [1.809, 4.029, 21.58], [7.403, 1.145, 18.031], [0.054, 4.077, 23.537], [3.557, 4.08, 23.538], [3.556, 10.37, 20.011], [3.874, 6.086, 16.273], [8.338, 2.992, 17.653], [2.029, 2.851, 17.493], [8.959, 8.829, 15.92], [2.898, 5.594, 14.928], [1.864, 5.891, 18.246], [2.822, 0.643, 14.601], [2.216, 1.901, 11.26], [4.577, 10.42, 14.336], [0.24, 7.948, 19.782], [7.868, 10.156, 15.171], [5.369, 0.144, 16.085], [0.772, 8.455, 17.439], [6.523, 6.52, 15.443], [5.393, 4.698, 17.795], [1.267, 1.659, 15.394], [8.824, 4.148, 16.337], [10.495, 1.901, 13.669], [4.866, 4.424, 12.203], [0.456, 8.398, 12.836], [10.056, 3.343, 15.208]]}, "structure_after_r2SCAN": {"cell_angstrom": [10.5, 10.5, 29.0], "elements": "O Si O O Si O O O Si O O O Si Si O O Si O O Si Si Si O O O O O O O Si Si O O Si O Si Si O Si O O O O O O O Si O O Si O Si O Si O Si O O O Si O O O Si O O Si Si O O O O O O Hf O O Hf O Hf O Hf O O Hf O O O O O O Hf O O Hf Hf O O Hf O Hf O O O O O O Hf Hf Hf O Hf O Hf Hf O Hf O O O O Hf O O O Hf Hf O O Hf O O O Hf O O Hf O O O Hf O O O O O O O Al O Al Al O O Al Al O O O O Al Po Po O O", "tags": "111010011110011110000000011011011100110100001000111110100110100100001011222122221211212122112121111122112111112221121122112212211222121112221221111111111111111111111", "positions_angstrom": [[9.24, 8.038, 10.951], [1.942, 8.157, 13.626], [5.985, 6.165, 9.348], [5.727, 4.44, 7.496], [4.285, 7.668, 11.841], [9.86, 3.636, 6.096], [4.069, 10.345, 7.835], [7.844, 9.954, 10.717], [1.174, 3.045, 16.1], [6.885, 3.897, 9.9], [5.608, 8.123, 12.635], [3.89, 1.062, 5.492], [5.192, 7.603, 6.28], [6.601, 0.544, 10.686], [0.885, 4.682, 10.052], [3.212, 5.771, 9.302], [1.598, 6.006, 9.432], [2.062, 2.992, 5.845], [9.553, 6.292, 6.254], [6.739, 4.906, 8.654], [4.602, 10.347, 6.29], [10.162, 10.208, 6.722], [0.714, 2.523, 8.033], [4.682, 3.587, 5.408], [3.867, 2.398, 7.751], [6.596, 8.788, 15.745], [2.182, 6.712, 14.234], [0.279, 1.008, 5.925], [8.836, 2.213, 9.181], [8.562, 8.813, 9.666], [3.622, 2.554, 6.131], [1.25, 7.231, 10.455], [4.199, 1.832, 18.668], [5.834, 9.688, 13.056], [6.201, 0.14, 6.457], [4.479, 6.776, 9.124], [0.061, 7.353, 11.579], [0.582, 1.523, 10.47], [4.22, 1.172, 8.777], [3.195, 1.176, 9.987], [7.399, 4.626, 5.52], [4.439, 8.884, 5.582], [8.222, 4.952, 7.967], [5.248, 6.187, 5.486], [5.78, 1.096, 9.372], [1.017, 6.368, 7.962], [5.783, 4.693, 5.904], [9.318, 7.638, 8.59], [10.323, 5.847, 12.139], [0.127, 4.393, 11.479], [3.067, 8.483, 12.502], [3.21, 1.145, 17.579], [1.938, 9.382, 14.741], [8.778, 4.847, 6.421], [7.336, 9.959, 13.46], [7.301, 9.563, 6.96], [8.658, 9.953, 6.181], [0.995, 3.332, 12.325], [4.054, 6.053, 12.009], [10.303, 7.266, 7.346], [2.224, 1.041, 12.92], [10.142, 0.188, 8.276], [4.367, 7.405, 7.651], [8.1, 2.933, 10.416], [7.586, 9.566, 8.563], [0.325, 8.695, 6.692], [10.347, 1.604, 9.044], [0.586, 2.57, 6.417], [9.126, 3.788, 11.29], [6.732, 8.081, 6.558], [7.311, 1.885, 11.349], [4.385, 7.937, 10.248], [9.03, 8.744, 21.424], [5.531, 6.021, 21.623], [2.032, 7.495, 23.009], [7.113, 0.666, 15.954], [3.773, 1.1, 23.432], [0.278, -0.341, 21.902], [5.524, 3.492, 21.426], [0.278, 4.908, 21.91], [5.638, -0.341, 17.773], [5.533, 7.494, 23.013], [3.882, 4.506, 19.715], [10.734, 2.326, 19.541], [7.279, -0.343, 21.91], [8.956, 5.438, 16.727], [7.277, 1.097, 23.438], [2.176, -0.133, 17.729], [0.281, 8.79, 23.376], [2.029, 6.021, 21.621], [7.286, 4.488, 19.79], [8.989, 3.279, 19.344], [2.027, 0.771, 21.617], [8.774, 7.285, 18.294], [9.025, 2.244, 23.014], [2.003, 8.851, 19.245], [3.63, 7.588, 18.99], [5.945, 7.192, 18.047], [9.327, 8.791, 19.407], [0.301, 3.86, 17.281], [2.025, 2.243, 23.01], [7.284, 8.791, 23.386], [10.497, 4.832, 19.649], [9.327, -0.349, 17.738], [3.78, 6.351, 23.432], [5.463, 0.064, 11.733], [3.441, 3.299, 11.467], [5.384, 8.804, 19.23], [0.242, 9.566, 16.294], [5.842, 4.461, 15.631], [0.277, 1.096, 23.434], [3.779, 4.908, 21.908], [9.03, 6.021, 21.622], [4.105, 5.861, 18.106], [5.621, 3.223, 19.379], [9.028, 0.774, 21.62], [1.662, 3.606, 19.15], [2.088, 3.988, 15.212], [3.783, 8.793, 23.384], [0.282, 6.348, 23.437], [3.93, 0.832, 16.099], [10.594, 6.164, 17.978], [5.536, 8.742, 21.428], [5.529, 0.77, 21.624], [7.426, 3.48, 15.224], [9.032, 7.495, 23.01], [7.278, 4.906, 21.911], [7.187, 1.909, 19.477], [4.454, 4.324, 14.039], [3.778, -0.343, 21.907], [7.268, 3.539, 23.387], [2.035, 8.742, 21.423], [9.674, 0.15, 14.831], [5.525, 2.245, 23.012], [7.37, 9.658, 19.628], [0.39, 9.987, 19.843], [7.548, 7.199, 16.622], [9.019, 3.494, 21.429], [7.282, 6.347, 23.438], [2.025, 3.492, 21.427], [7.582, 0.669, 17.917], [0.27, 3.539, 23.383], [3.774, 3.542, 23.384], [3.756, 9.887, 19.848], [4.06, 5.795, 16.133], [8.529, 2.519, 17.493], [2.216, 2.476, 17.376], [9.118, 8.439, 15.72], [3.017, 5.342, 14.836], [2.082, 5.441, 18.116], [2.974, 0.4, 14.507], [2.215, 1.905, 11.252], [4.737, 10.179, 14.218], [0.45, 7.448, 19.593], [8.036, 9.79, 15.028], [5.539, -0.244, 15.96], [0.928, 7.989, 17.244], [6.694, 6.091, 15.267], [5.542, 4.243, 17.626], [1.439, 1.422, 15.292], [8.887, 3.716, 16.184], [10.637, 1.596, 13.628], [4.958, 4.266, 12.073], [0.526, 8.266, 12.829], [10.205, 3.044, 15.11]]}, "run_times": ["melt and quench of 2 cells with the learned potential PET-MAD, 64 runs (165 atoms): 3,810 to 7,407 s each on 4 vCPUs (AMD EPYC).", "r²SCAN relaxation, 127 runs (165 atoms): 298 to 1,766 s each on 16 vCPUs (AMD EPYC, Intel Xeon).", "HSE06 single point, 4 runs (165 atoms): 636 to 881 s each on 16 vCPUs (AMD EPYC, Intel Xeon)."]}